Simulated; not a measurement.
{"formula": "Sr2ZnSnO5", "space_group": "Cmc2_1", "property": "band gap", "method": {"name": "HSE06, without phonons or spin–orbit coupling, but for the values that name the coupling", "program": "dft", "known_error": "In our tests on 31 oxides and halides of Zn, Cd, Ga, In, Ge, Sn or Sb, HSE06's gap was nearly always narrower than the measured one, by 0.55 eV on average."}, "notes": ["The change that spin–orbit coupling makes to the gap is from HSE06 made self-consistent with it."], "structure": {"cell": {"a": 3.305, "b": 14.142, "c": 10.568}, "sites": [["Sr", "4a", 0, 0.1007, 0], ["Sr", "4a", 0, 0.1309, 0.3769], ["Zn", "4a", 0, 0.4608, 0.2296], ["Sn", "4a", 0, 0.2143, 0.6637], ["O", "4a", 0, 0.067, 0.6385], ["O", "4a", 0, 0.28, 0.033], ["O", "4a", 0, 0.3055, 0.2901], ["O", "4a", 0, 0.357, 0.6814], ["O", "4a", 0, 0.4971, 0.8982]], "relaxed_in": "r²SCAN", "starting_structure": "a calculated one from the Alexandria database"}, "values": {"band_gap_eV": 3.46, "gap_type": "direct", "valence_top_at": "Γ", "conduction_bottom_at": "Γ", "least_direct_gap_eV": 3.46, "band_gap_with_spin_orbit_eV": 3.46, "least_direct_gap_with_spin_orbit_eV": 3.46}, "ground_state": {"method": "r²SCAN", "program": "dft", "energy_above_hull_meV_per_atom": 67, "band_gap_eV": 2.36, "band_gap_with_spin_orbit_eV": 2.36, "magnetic_order": "none"}, "run_times": {"this_property": ["HSE06 single point with band energies (18 atoms, 81 k-points, bands at 5 k-points): 70 s on 16 vCPUs (AMD EPYC).", "HSE06 single point (18 atoms, 20 k-points): 13 s on 16 vCPUs (AMD EPYC).", "HSE06+SOC single point (18 atoms, 20 k-points): 1.7 min on 16 vCPUs (AMD EPYC).", "Together these used 50 vCPU-minutes."]}}